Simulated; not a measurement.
{"material": "amorphous SiO₂/largely crystalline HfO₂ with an oxide layer of 50% Ac and 50% Ce, at 3.6×10¹⁴ cations/cm²", "family": "thinner and thicker dipole layers between amorphous silica and largely crystalline hafnia", "design": {"dopant": "Ce", "codopant": "Ac", "share": 50, "cations": 4}, "added_cations_1e14_per_cm2": {"Ac": 1.81, "Ce": 1.81}, "method": "Learned potentials made this structure. NEP89 quenched the two films, and PET-MAD relaxed them, and then, with every mass set to 25 u, melted the middle of the stack at 5000 K, held it at 3200 K for 4.5 ps, cooled it to 1400 K in 9 ps and then to 100 K, and relaxed it. r²SCAN at 500 eV (PAW, Γ point, dipole correction) then relaxed it for up to 12 steps, towards 0.12 eV/Å. Atoms tagged 0 stayed where the potentials put them, and those tagged 2 moved as one body. The undoped stacks' and crystalline oxides' values were calculated beforehand in the DFT code, with the same PAW files. A threshold shift is the vacuum step of a blank, which is the same stack with a layer of HfO₂, less this stack's. The blank's layer has as many cations as this one. What HSE06 adds to the blank is taken from a blank with eight. No cell was tested for whether bonds still join the silica to the hafnia.", "check_against_measurements": "At this dose the method failed its check. With La, Al and Y, mean shifts from the blank were 0.165 V off, where predicting no shift gives 0.166, though the three came out in the measured order. From the stack with no layer, which wasn't the check's zero, they were 0.05 V off. The measured values were interpolated or scaled from other doses, and the other elements and quantities are unchecked at this one. No measured shift was compared for Ac. No measured shift was compared for Ce.", "limits": "There is no silicon channel, gate metal or fixed charge, and the layer was put at the interface by hand. The potentials have no explicit long-range electrostatics. PET-MAD's energies favour large dipoles more than r²SCAN's do, so it probably exaggerates differences between layers. The slab's free faces can set its gap. The melt's height is fixed by an assumed volume for each oxide, which the added thickness mostly repeats.", "note": "This is one small glass. Its step scatters from glass to glass by 0.6 to 1.2 V, depending on the layer, so only the mean of many is a prediction. A state's shares are as the DFT code divides it among the atoms, and another division would give other shares.", "zero_of_the_shifts": "The blank only adds HfO₂ to HfO₂, which should shift nothing, yet its vacuum step lies 0.21 ± 0.05 V from that of the stack with no layer, for an unknown cause. So the zero of these shifts is unsure by about that much, and those from the blank were mostly more negative than the measured ones.", "threshold_shift_of_all_cells_V": {"mean": -0.385, "standard_error": 0.079, "cells": 124, "mean_from_the_stack_with_no_layer": -0.179}, "r2SCAN": {"vacuum_step_hafnia_less_silica_eV": -0.723, "slab_gap_eV": 1.228, "highest_filled_state_shares": {"Si": 0.0, "O": 0.96, "Hf": 0.04, "Ac": 0.0, "Ce": 0.0}, "lowest_empty_state_shares": {"Si": 0.0, "O": 0.04, "Hf": 0.0, "Ac": 0.0, "Ce": 0.96}, "threshold_shift_V": -0.289, "largest_force_left_eV_per_angstrom": 0.216, "dopants": {"Ac": {"effective_coordination_number": 6.24, "oxygen_bond_angstrom": 2.535, "share_of_its_oxygens_on_Si": 0.5, "share_of_its_oxygens_on_Hf": 0.58}, "Ce": {"effective_coordination_number": 3.37, "oxygen_bond_angstrom": 2.091, "share_of_its_oxygens_on_Si": 0.57, "share_of_its_oxygens_on_Hf": 0.29}}, "Si_O_Si_bridges": 43, "oxygens_on_one_Si": 10, "O_O_bonds": 0}, "structure_from_the_learned_potentials": {"cell_angstrom": [10.5, 10.5, 28.0], "elements": "Si O Si Si Si O O O O Si O O Si O O O O O Si O O Si O O Si Si O Si O Si O O O O Si O O Si O Si O O O Si Si O Si Si Si O Si O O O Si O O O O O O O O Si O O O O O Si O O Hf O Hf O O O O O O Hf O O O Hf Hf O Hf O O Hf Hf Hf O O Hf O Hf O O Hf Hf Hf O Hf O O O Hf O O Hf Hf Hf O O O O O O Hf O O Hf O O O O O O O O O O Hf O O Hf Hf O O O O O Ac O O O Ce O O Ac Ce O", "tags": "00001001110001000001110011011001110110111000011011000011100110111100100022121212221221212222211121112112212222112212212112211122222111111211111111111111111", "positions_angstrom": [[8.664, 9.329, 6.205], [10.185, 8.838, 6.144], [7.684, 6.596, 6.058], [7.259, 2.282, 8.484], [7.692, 8.524, 11.615], [2.057, 10.131, 6.126], [5.978, 1.662, 7.69], [2.262, 5.694, 10.853], [7.864, 5.716, 15.497], [2.754, 2.35, 9.1], [9.453, 3.037, 5.211], [3.985, 9.291, 7.601], [4.941, 5.082, 6.231], [9.973, 10.117, 9.586], [10.035, 4.465, 7.46], [1.264, 8.725, 8.19], [8.048, 9.364, 7.725], [1.68, 3.224, 8.257], [7.469, 8.053, 8.525], [3.765, 9.737, 12.347], [3.642, 7.46, 9.706], [2.162, 9.859, 12.181], [6.226, 5.941, 5.715], [8.746, 0.332, 5.595], [5.209, 4.34, 9.167], [3.734, 6.325, 10.861], [8.416, 2.32, 7.369], [8.941, 0.529, 10.477], [4.149, 3.147, 9.258], [5.539, 1.998, 6.144], [4.389, 0.881, 5.874], [10.477, 5.955, 12.301], [0.333, 7.616, 10.301], [7.722, 1.18, 9.592], [3.386, 0.126, 6.916], [2.146, 2.098, 10.561], [0.163, 4.975, 9.832], [2.026, 5.938, 6.079], [8.427, 9.971, 11.635], [5.122, 10.071, 11.516], [6.734, 3.692, 9.159], [6.88, 1.986, 5.222], [7.811, 8.13, 5.457], [4.512, 8.522, 8.902], [0.859, 4.606, 8.374], [9.614, 1.785, 11.182], [2.034, 2.326, 12.192], [1.22, 8.806, 6.568], [0.703, 6.152, 10.875], [4.94, 5.289, 10.478], [9.922, 4.499, 5.831], [8.8, 5.603, 5.436], [1.813, 5.718, 7.68], [5.887, 7.891, 8.384], [4.056, 6.81, 13.951], [3.38, 2.977, 12.744], [6.138, 8.838, 12.003], [4.932, 5.23, 7.835], [3.539, 5.602, 5.613], [1.844, 9.727, 10.59], [1.722, 0.802, 12.768], [0.9, 5.006, 5.315], [4.895, 9.779, 9.941], [0.709, 9.064, 9.659], [7.854, 7.953, 10.098], [3.916, 6.902, 12.338], [4.967, 3.49, 5.92], [1.839, 7.519, 5.826], [1.499, 8.593, 12.932], [8.409, 1.913, 5.798], [7.998, 6.759, 7.673], [3.024, 1.074, 8.159], [6.278, 5.232, 21.263], [7.389, 3.482, 20.972], [2.822, 2.032, 16.367], [10.111, 10.48, 20.775], [7.622, 3.72, 12.914], [7.72, 1.733, 22.786], [6.33, 10.37, 17.12], [4.911, 1.73, 22.738], [10.11, 3.475, 20.771], [3.613, 10.48, 22.362], [5.969, 5.446, 19.043], [2.141, 10.479, 20.97], [7.391, 10.484, 20.973], [1.894, 10.377, 18.569], [1.026, 1.729, 21.252], [3.528, 1.244, 18.054], [1.028, 8.73, 21.254], [2.469, 8.731, 22.784], [2.468, 1.732, 22.778], [8.865, 3.48, 22.36], [1.028, 5.228, 21.253], [2.188, 5.296, 16.48], [1.094, 1.68, 19.183], [9.444, 1.592, 17.717], [6.278, 8.734, 21.261], [4.205, 1.27, 15.224], [10.361, 7.03, 18.449], [0.555, 5.233, 19.018], [4.862, 10.482, 20.778], [4.716, 7.019, 18.678], [6.891, 6.947, 14.414], [8.865, 10.482, 22.361], [7.722, 5.231, 22.789], [9.764, 0.1, 16.266], [10.163, 1.731, 22.731], [4.912, 5.231, 22.737], [2.14, 6.98, 20.971], [6.275, 1.733, 21.262], [6.352, 1.63, 19.059], [10.212, 9.243, 14.856], [3.614, 6.979, 22.363], [3.611, 3.48, 22.362], [7.374, 8.489, 17.429], [10.108, 6.979, 20.771], [4.912, 8.729, 22.734], [0.932, 8.675, 19.071], [2.468, 5.23, 22.783], [1.204, 3.495, 16.978], [3.179, 6.105, 17.902], [8.868, 6.98, 22.362], [7.722, 8.736, 22.788], [1.327, 0.456, 16.683], [7.469, 2.01, 17.397], [6.422, 3.44, 16.499], [4.86, 6.98, 20.778], [10.163, 5.228, 22.728], [4.86, 3.48, 20.779], [2.14, 3.482, 20.966], [10.164, 8.725, 22.73], [3.446, 3.846, 15.796], [8.416, 6.784, 18.09], [6.121, 8.694, 19.105], [5.933, 7.005, 17.016], [7.137, 5.177, 17.359], [0.781, 3.246, 12.671], [7.39, 6.983, 20.978], [5.082, 0.053, 18.676], [10.411, 3.25, 18.563], [9.234, 9.235, 17.554], [2.665, 6.461, 14.738], [3.569, 9.146, 18.515], [0.545, 6.607, 16.552], [8.078, 1.022, 15.605], [5.99, 10.323, 14.53], [5.715, 0.876, 12.242], [5.239, 5.667, 14.137], [7.461, 8.57, 15.415], [9.344, 3.743, 11.998], [8.097, 7.508, 12.83], [4.956, 8.061, 14.482], [5.302, 3.267, 13.916], [0.275, 7.457, 14.19], [8.472, 3.837, 18.094]]}, "structure_after_r2SCAN": {"cell_angstrom": [10.5, 10.5, 28.0], "elements": "Si O Si Si Si O O O O Si O O Si O O O O O Si O O Si O O Si Si O Si O Si O O O O Si O O Si O Si O O O Si Si O Si Si Si O Si O O O Si O O O O O O O O Si O O O O O Si O O Hf O Hf O O O O O O Hf O O O Hf Hf O Hf O O Hf Hf Hf O O Hf O Hf O O Hf Hf Hf O Hf O O O Hf O O Hf Hf Hf O O O O O O Hf O O Hf O O O O O O O O O O Hf O O Hf Hf O O O O O Ac O O O Ce O O Ac Ce O", "tags": "00001001110001000001110011011001110110111000011011000011100110111100100022121212221221212222211121112112212222112212212112211122222111111211111111111111111", "positions_angstrom": [[8.664, 9.329, 6.205], [10.185, 8.838, 6.144], [7.684, 6.596, 6.058], [7.259, 2.282, 8.484], [7.8, 8.537, 11.522], [2.057, 10.131, 6.126], [5.978, 1.662, 7.69], [2.418, 5.735, 11.015], [8.897, 5.656, 15.158], [2.741, 2.334, 9.123], [9.453, 3.037, 5.211], [3.985, 9.291, 7.601], [4.941, 5.082, 6.231], [10.021, 10.106, 9.563], [10.035, 4.465, 7.46], [1.264, 8.725, 8.19], [8.048, 9.364, 7.725], [1.68, 3.224, 8.257], [7.469, 8.053, 8.525], [3.885, 9.853, 12.292], [3.667, 7.425, 9.677], [2.3, 9.688, 12.098], [6.226, 5.941, 5.715], [8.746, 0.332, 5.595], [5.212, 4.321, 9.145], [3.89, 6.364, 10.881], [8.416, 2.32, 7.369], [9.019, 0.562, 10.436], [4.136, 3.143, 9.28], [5.539, 1.998, 6.144], [4.389, 0.881, 5.874], [10.672, 5.903, 12.334], [0.392, 7.604, 10.31], [7.762, 1.183, 9.581], [3.386, 0.126, 6.916], [2.178, 2.063, 10.61], [0.315, 5.005, 9.869], [2.026, 5.938, 6.079], [8.548, 10.0, 11.63], [5.226, 10.148, 11.436], [6.733, 3.688, 9.133], [6.88, 1.986, 5.222], [7.811, 8.13, 5.457], [4.512, 8.522, 8.902], [0.859, 4.606, 8.374], [9.749, 1.82, 11.059], [2.023, 2.067, 12.268], [1.22, 8.806, 6.568], [0.864, 6.19, 10.91], [5.019, 5.258, 10.466], [9.922, 4.499, 5.831], [8.8, 5.603, 5.436], [1.813, 5.718, 7.68], [5.887, 7.891, 8.384], [4.706, 6.87, 13.846], [3.356, 2.57, 12.965], [6.273, 8.941, 11.864], [4.932, 5.23, 7.835], [3.539, 5.602, 5.613], [1.952, 9.691, 10.508], [1.624, 0.526, 12.734], [0.9, 5.006, 5.315], [4.901, 9.794, 9.889], [0.75, 9.055, 9.658], [7.972, 7.959, 10.033], [4.344, 7.0, 12.264], [4.967, 3.49, 5.92], [1.839, 7.519, 5.826], [1.842, 8.254, 12.667], [8.409, 1.913, 5.798], [7.998, 6.759, 7.673], [3.024, 1.074, 8.159], [7.329, 5.107, 20.927], [8.441, 3.357, 20.636], [3.774, 1.945, 16.094], [11.162, 10.355, 20.439], [7.805, 3.822, 12.671], [8.772, 1.608, 22.45], [7.34, 10.337, 16.787], [5.963, 1.605, 22.402], [11.161, 3.35, 20.434], [4.665, 10.354, 22.025], [7.027, 5.36, 18.711], [3.193, 10.354, 20.633], [8.443, 10.359, 20.637], [2.919, 10.242, 18.24], [2.078, 1.604, 20.916], [4.53, 1.113, 17.747], [2.079, 8.604, 20.918], [3.521, 8.606, 22.448], [3.52, 1.607, 22.441], [9.917, 3.355, 22.023], [2.079, 5.103, 20.916], [3.081, 5.165, 16.363], [2.118, 1.55, 18.853], [10.43, 1.498, 17.422], [7.33, 8.609, 20.925], [5.191, 1.269, 14.961], [11.32, 6.917, 18.254], [1.64, 5.115, 18.681], [5.913, 10.357, 20.442], [5.775, 6.914, 18.342], [7.496, 6.802, 14.421], [9.916, 10.357, 22.025], [8.774, 5.106, 22.452], [10.778, 0.095, 15.94], [11.215, 1.606, 22.395], [5.964, 5.106, 22.401], [3.192, 6.854, 20.634], [7.327, 1.608, 20.926], [7.371, 1.51, 18.756], [11.115, 9.019, 14.746], [4.666, 6.854, 22.026], [4.663, 3.354, 22.025], [8.418, 8.457, 17.098], [11.16, 6.854, 20.435], [5.963, 8.604, 22.398], [1.946, 8.549, 18.737], [3.52, 5.104, 22.447], [2.123, 3.343, 16.682], [4.198, 6.019, 17.664], [9.919, 6.855, 22.026], [8.773, 8.611, 22.452], [2.338, 0.346, 16.366], [8.448, 1.911, 17.067], [7.422, 3.375, 16.261], [5.912, 6.855, 20.442], [11.215, 5.103, 22.391], [5.912, 3.355, 20.443], [3.192, 3.356, 20.63], [11.215, 8.6, 22.394], [4.358, 3.806, 15.607], [9.409, 6.75, 17.794], [7.152, 8.591, 18.755], [6.954, 6.862, 16.612], [8.198, 5.055, 17.048], [0.858, 3.038, 12.842], [8.441, 6.858, 20.642], [6.096, -0.047, 18.345], [11.393, 3.108, 18.277], [10.196, 9.274, 17.274], [3.343, 6.402, 14.634], [4.6, 9.018, 18.204], [1.388, 6.436, 16.349], [9.107, 0.988, 15.266], [6.969, 10.316, 14.221], [5.898, 0.981, 12.007], [5.831, 5.675, 13.929], [8.367, 8.496, 15.121], [9.597, 3.756, 11.995], [8.213, 7.472, 12.636], [5.606, 8.098, 14.407], [5.546, 3.214, 13.38], [0.898, 7.138, 14.22], [9.506, 3.748, 17.808]]}, "run_times": ["melt and quench of 2 cells with the learned potential PET-MAD, 64 runs (155 atoms): 1,849 to 4,348 s each on 4 vCPUs (AMD EPYC, Intel Xeon).", "r²SCAN relaxation, 128 runs (155 atoms): 403 to 8,822 s each on 16 vCPUs (AMD EPYC, Intel Xeon).", "HSE06 single point, 4 runs (155 atoms): 722 to 1,228 s each on 16 vCPUs (AMD EPYC, Intel Xeon)."]}